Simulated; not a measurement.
{"material": "amorphous SiO₂/largely crystalline HfO₂ with an oxide layer of 50% Tc and 50% Y, at 3.6×10¹⁴ cations/cm²", "family": "thinner and thicker dipole layers between amorphous silica and largely crystalline hafnia", "design": {"dopant": "Tc", "codopant": "Y", "share": 50, "cations": 4}, "added_cations_1e14_per_cm2": {"Tc": 1.81, "Y": 1.81}, "method": "Learned potentials made this structure. NEP89 quenched the two films, and PET-MAD relaxed them, and then, with every mass set to 25 u, melted the middle of the stack at 5000 K, held it at 3200 K for 4.5 ps, cooled it to 1400 K in 9 ps and then to 100 K, and relaxed it. r²SCAN at 500 eV (PAW, Γ point, dipole correction) then relaxed it for up to 12 steps, towards 0.12 eV/Å. Atoms tagged 0 stayed where the potentials put them, and those tagged 2 moved as one body. The undoped stacks' and crystalline oxides' values were calculated beforehand in the DFT code, with the same PAW files. A threshold shift is the vacuum step of a blank, which is the same stack with a layer of HfO₂, less this stack's. In trials with Tc alone, at eight cations a cell, no chain of bonds joined the silica to the hafnia in 8 of 11 cells. The shift of such a cell is that of two separate faces with the oxide between them, and not of a bonded gate stack. The blank's layer has as many cations as this one. What HSE06 adds to the blank is taken from a blank with eight. No cell was tested for whether bonds still join the silica to the hafnia.", "check_against_measurements": "At this dose the method failed its check. With La, Al and Y, mean shifts from the blank were 0.165 V off, where predicting no shift gives 0.166, though the three came out in the measured order. From the stack with no layer, which wasn't the check's zero, they were 0.05 V off. The measured values were interpolated or scaled from other doses, and the other elements and quantities are unchecked at this one. No measured shift was compared for Tc. Measured with Y alone, in other stacks: −0.14 V for 0.1 nm of its oxide, and −0.22 V for 0.7 nm (Zheng et al., IEEE Transactions on Electron Devices, 2022).", "limits": "There is no silicon channel, gate metal or fixed charge, and the layer was put at the interface by hand. The potentials have no explicit long-range electrostatics. PET-MAD's energies favour large dipoles more than r²SCAN's do, so it probably exaggerates differences between layers. The slab's free faces can set its gap. The melt's height is fixed by an assumed volume for each oxide, which the added thickness mostly repeats.", "note": "This is one small glass. Its step scatters from glass to glass by 0.6 to 1.2 V, depending on the layer, so only the mean of many is a prediction. A state's shares are as the DFT code divides it among the atoms, and another division would give other shares.", "zero_of_the_shifts": "The blank only adds HfO₂ to HfO₂, which should shift nothing, yet its vacuum step lies 0.21 ± 0.05 V from that of the stack with no layer, for an unknown cause. So the zero of these shifts is unsure by about that much, and those from the blank were mostly more negative than the measured ones.", "threshold_shift_of_all_cells_V": {"mean": -0.266, "standard_error": 0.083, "cells": 114, "mean_from_the_stack_with_no_layer": -0.044}, "r2SCAN": {"vacuum_step_hafnia_less_silica_eV": 0.415, "slab_gap_eV": 0.39, "highest_filled_state_shares": {"O": 0.95, "Si": 0.0, "Hf": 0.04, "Tc": 0.0, "Y": 0.0}, "lowest_empty_state_shares": {"O": 0.5, "Si": 0.0, "Hf": 0.02, "Tc": 0.48, "Y": 0.0}, "threshold_shift_V": -2.258, "largest_force_left_eV_per_angstrom": 0.081, "dopants": {"Tc": {"effective_coordination_number": 4.23, "oxygen_bond_angstrom": 1.756, "share_of_its_oxygens_on_Si": 0.0, "share_of_its_oxygens_on_Hf": 0.8}, "Y": {"effective_coordination_number": 5.17, "oxygen_bond_angstrom": 2.273, "share_of_its_oxygens_on_Si": 0.33, "share_of_its_oxygens_on_Hf": 0.75}}, "Si_O_Si_bridges": 44, "oxygens_on_one_Si": 7, "O_O_bonds": 0}, "structure_from_the_learned_potentials": {"cell_angstrom": [10.5, 10.5, 29.0], "elements": "O Si O Si O O O Si Si Si Si O O O O O O O Si O O O O O O O O Si Si O O O Si Si Si Si O O O O O Si O Si Si O O Si O O O Si Si Si O O Si O O O O O O O O O O Si Si O O Si O O O Hf Hf O O O O Hf Hf O O Hf O O O Hf Hf O Hf O O O O O O Hf Hf Hf O Hf Hf O O O O O O O O O Hf Hf Hf O O O O Hf Hf O O O Hf O O Hf O Hf Hf O Hf O O O O Hf O O O O O Tc O O O O O Y O Tc O O O Y", "tags": "00011100100010000111001100100010110000110000111000011111110011111011111012211122112222122111112111222211121111111112222122222211112121212212222211111111111111", "positions_angstrom": [[5.39, 8.342, 5.904], [2.246, 3.444, 5.988], [2.34, 6.485, 7.972], [4.126, 9.12, 11.649], [9.173, 5.124, 10.79], [7.546, 9.137, 13.876], [1.194, 2.421, 5.27], [0.856, 8.887, 6.486], [7.863, 4.341, 10.173], [4.861, 2.137, 6.602], [2.404, 6.354, 6.342], [0.125, 1.775, 7.595], [9.672, 9.486, 10.278], [1.341, 10.381, 6.048], [5.27, 7.155, 8.219], [6.27, 3.005, 6.614], [5.158, 4.375, 8.462], [4.157, 2.964, 10.701], [2.073, 1.075, 11.176], [6.307, 7.001, 12.524], [3.773, 2.955, 5.695], [7.704, 4.504, 8.498], [9.768, 8.727, 12.73], [3.183, 7.935, 12.385], [3.962, 6.274, 5.974], [1.108, 8.76, 8.084], [2.522, 7.735, 10.181], [6.443, 4.4, 7.467], [5.823, 9.786, 6.517], [7.312, 9.922, 5.928], [7.297, 0.207, 10.267], [1.628, 7.661, 5.748], [5.633, 5.559, 12.113], [7.543, 1.418, 11.358], [0.986, 2.712, 8.575], [5.941, 8.342, 9.075], [6.418, 5.698, 6.475], [5.719, 9.681, 8.146], [3.33, 0.008, 11.197], [0.869, 0.168, 11.915], [4.353, 1.982, 8.153], [0.433, 1.247, 6.092], [5.031, 0.62, 6.044], [8.786, 10.09, 6.481], [9.878, 10.02, 11.774], [5.025, 8.573, 10.389], [5.218, 9.444, 12.794], [1.553, 7.498, 8.985], [9.752, 8.802, 6.218], [9.444, 0.815, 5.629], [1.853, 4.984, 5.652], [2.79, 6.657, 11.401], [0.172, 5.288, 10.202], [6.183, 8.321, 13.504], [8.929, 0.827, 12.092], [4.136, 5.78, 11.386], [9.153, 9.079, 14.221], [0.538, 4.731, 17.094], [0.121, 3.906, 9.222], [8.699, 10.322, 8.097], [7.525, 8.244, 9.349], [6.567, 4.987, 10.883], [5.427, 4.475, 13.276], [0.202, 6.666, 9.35], [1.648, 1.714, 9.725], [2.088, 3.343, 7.586], [1.482, 5.58, 11.239], [8.28, 9.69, 9.493], [4.502, 3.143, 9.232], [7.977, 2.754, 10.487], [6.286, 1.7, 12.249], [5.295, 6.881, 6.617], [9.276, 7.95, 15.376], [7.809, 0.527, 23.726], [7.481, 9.277, 21.913], [6.291, 5.896, 18.825], [0.805, 1.402, 13.942], [2.416, 5.793, 18.894], [10.25, 0.532, 23.675], [4.953, 9.283, 21.716], [3.452, 7.604, 20.75], [8.398, 7.632, 17.116], [1.119, 4.027, 22.201], [2.558, 4.026, 23.728], [5.0, 7.531, 23.675], [8.955, 5.777, 23.301], [2.106, 8.936, 18.568], [7.809, 4.027, 23.73], [2.232, 2.277, 21.914], [1.583, 2.273, 19.184], [5.634, 3.599, 16.069], [3.676, 4.042, 15.501], [9.502, 3.5, 16.439], [6.079, 0.556, 19.901], [2.559, 0.526, 23.728], [8.178, 1.548, 16.699], [10.007, 10.435, 14.556], [7.812, 9.582, 17.694], [7.481, 2.278, 21.914], [3.704, 5.776, 23.302], [3.705, 9.275, 23.301], [6.369, 4.028, 22.203], [2.346, 1.726, 17.435], [0.202, 9.29, 19.601], [3.784, 0.934, 16.272], [2.231, 9.277, 21.913], [10.46, 10.191, 17.461], [7.627, 4.081, 16.07], [5.293, 2.272, 17.529], [0.836, 3.951, 20.024], [4.888, 9.926, 17.492], [4.934, 5.026, 17.543], [6.299, 4.097, 19.916], [10.338, 2.86, 14.825], [6.138, 9.309, 18.878], [1.118, 0.527, 22.202], [8.955, 2.277, 23.303], [10.25, 4.032, 23.672], [10.204, 2.284, 21.717], [5.161, 1.906, 15.038], [7.81, 7.527, 23.727], [1.119, 7.527, 22.2], [8.954, 9.277, 23.302], [2.559, 7.525, 23.726], [10.203, 9.286, 21.716], [10.203, 5.786, 21.716], [2.728, 4.991, 16.879], [6.446, 7.49, 17.342], [6.469, 7.573, 19.994], [4.364, 8.185, 16.309], [2.231, 5.776, 21.913], [5.239, 2.44, 19.531], [6.369, 7.527, 22.202], [4.43, 7.62, 18.468], [6.368, 0.526, 22.201], [2.491, 1.395, 14.749], [7.482, 5.776, 21.915], [10.25, 7.532, 23.672], [10.093, 2.286, 18.057], [3.704, 2.276, 23.303], [4.954, 2.283, 21.719], [4.999, 4.031, 23.674], [5.0, 0.528, 23.674], [4.953, 5.786, 21.718], [8.239, 5.779, 18.259], [9.102, 0.654, 17.863], [3.39, 9.627, 15.53], [2.131, 2.188, 12.339], [1.18, 0.516, 20.049], [9.73, 7.887, 18.528], [5.533, 7.733, 14.836], [4.451, 2.519, 13.037], [8.989, 0.277, 19.575], [2.838, 7.471, 19.225], [3.4, 2.954, 19.515], [0.965, 7.47, 20.149], [2.874, 6.818, 16.382], [10.306, 5.688, 19.342]]}, "structure_after_r2SCAN": {"cell_angstrom": [10.5, 10.5, 29.0], "elements": "O Si O Si O O O Si Si Si Si O O O O O O O Si O O O O O O O O Si Si O O O Si Si Si Si O O O O O Si O Si Si O O Si O O O Si Si Si O O Si O O O O O O O O O O Si Si O O Si O O O Hf Hf O O O O Hf Hf O O Hf O O O Hf Hf O Hf O O O O O O Hf Hf Hf O Hf Hf O O O O O O O O O Hf Hf Hf O O O O Hf Hf O O O Hf O O Hf O Hf Hf O Hf O O O O Hf O O O O O Tc O O O O O Y O Tc O O O Y", "tags": "00011100100010000111001100100010110000110000111000011111110011111011111012211122112222122111112111222211121111111112222122222211112121212212222211111111111111", "positions_angstrom": [[5.39, 8.342, 5.904], [2.246, 3.444, 5.988], [2.34, 6.485, 7.972], [4.146, 9.137, 11.653], [9.187, 5.128, 10.794], [7.609, 9.217, 13.802], [1.194, 2.421, 5.27], [0.856, 8.887, 6.486], [7.866, 4.372, 10.168], [4.861, 2.137, 6.602], [2.404, 6.354, 6.342], [0.125, 1.775, 7.595], [9.669, 9.516, 10.304], [1.341, 10.381, 6.048], [5.27, 7.155, 8.219], [6.27, 3.005, 6.614], [5.158, 4.375, 8.462], [4.174, 2.97, 10.706], [2.126, 1.12, 11.202], [6.336, 7.065, 12.504], [3.773, 2.955, 5.695], [7.704, 4.504, 8.498], [9.866, 8.812, 12.774], [3.185, 7.959, 12.38], [3.962, 6.274, 5.974], [1.108, 8.76, 8.084], [2.529, 7.742, 10.171], [6.443, 4.4, 7.467], [5.823, 9.786, 6.517], [7.312, 9.922, 5.928], [7.297, 0.245, 10.26], [1.628, 7.661, 5.748], [5.668, 5.627, 12.09], [7.554, 1.446, 11.358], [0.986, 2.712, 8.575], [5.941, 8.342, 9.075], [6.418, 5.698, 6.475], [5.719, 9.681, 8.146], [3.343, 0.015, 11.19], [0.888, 0.261, 11.91], [4.353, 1.982, 8.153], [0.433, 1.247, 6.092], [5.031, 0.62, 6.044], [8.786, 10.09, 6.481], [9.913, 10.084, 11.784], [5.024, 8.574, 10.387], [5.242, 9.471, 12.789], [1.553, 7.498, 8.985], [9.752, 8.802, 6.218], [9.444, 0.815, 5.629], [1.853, 4.984, 5.652], [2.805, 6.68, 11.397], [0.184, 5.291, 10.203], [6.244, 8.379, 13.493], [8.944, 0.876, 12.073], [4.157, 5.815, 11.386], [9.198, 9.2, 14.233], [0.644, 4.908, 17.078], [0.121, 3.906, 9.222], [8.699, 10.322, 8.097], [7.524, 8.267, 9.36], [6.585, 5.068, 10.847], [5.5, 4.543, 13.252], [0.204, 6.663, 9.344], [1.675, 1.769, 9.755], [2.088, 3.343, 7.586], [1.494, 5.598, 11.242], [8.282, 9.714, 9.507], [4.502, 3.143, 9.233], [7.953, 2.789, 10.49], [6.321, 1.723, 12.283], [5.295, 6.881, 6.617], [9.312, 8.129, 15.438], [7.991, 0.682, 23.818], [7.663, 9.432, 22.004], [6.445, 6.052, 18.894], [0.855, 1.517, 13.989], [2.47, 5.984, 18.887], [10.432, 0.687, 23.767], [5.134, 9.438, 21.808], [3.615, 7.705, 20.848], [8.535, 7.844, 17.227], [1.3, 4.182, 22.293], [2.74, 4.181, 23.82], [5.181, 7.687, 23.766], [9.136, 5.932, 23.393], [2.27, 9.126, 18.692], [7.991, 4.182, 23.822], [2.413, 2.432, 22.006], [1.795, 2.46, 19.368], [5.718, 3.741, 16.177], [3.769, 4.185, 15.578], [9.618, 3.678, 16.481], [6.27, 0.724, 19.995], [2.741, 0.681, 23.819], [8.287, 1.654, 16.814], [10.015, 10.578, 14.557], [7.962, 9.776, 17.858], [7.663, 2.434, 22.006], [3.885, 5.932, 23.394], [3.886, 9.431, 23.393], [6.55, 4.184, 22.295], [2.466, 1.902, 17.597], [0.401, 9.448, 19.706], [3.884, 1.084, 16.384], [2.413, 9.432, 22.005], [10.607, 10.391, 17.526], [7.725, 4.209, 16.163], [5.398, 2.42, 17.628], [0.995, 4.134, 20.098], [4.98, 10.076, 17.63], [5.076, 5.208, 17.594], [6.484, 4.263, 19.976], [10.382, 2.989, 14.86], [6.272, 9.489, 18.994], [1.299, 0.682, 22.294], [9.137, 2.433, 23.395], [10.432, 4.188, 23.764], [10.386, 2.439, 21.809], [5.201, 2.052, 15.117], [7.991, 7.682, 23.819], [1.3, 7.682, 22.291], [9.136, 9.432, 23.394], [2.74, 7.681, 23.818], [10.384, 9.441, 21.808], [10.384, 5.941, 21.808], [2.822, 5.209, 16.896], [6.58, 7.691, 17.407], [6.607, 7.722, 20.057], [4.548, 8.337, 16.356], [2.413, 5.931, 22.005], [5.426, 2.602, 19.643], [6.55, 7.682, 22.294], [4.55, 7.744, 18.509], [6.55, 0.682, 22.293], [2.444, 1.488, 14.948], [7.663, 5.931, 22.007], [10.432, 7.687, 23.764], [10.222, 2.484, 18.162], [3.886, 2.431, 23.395], [5.135, 2.438, 21.811], [5.181, 4.186, 23.766], [5.181, 0.684, 23.766], [5.134, 5.941, 21.81], [8.392, 5.981, 18.326], [9.287, 0.877, 17.991], [3.653, 9.799, 15.527], [2.243, 2.195, 12.405], [1.351, 0.676, 20.15], [9.909, 8.089, 18.604], [5.672, 7.805, 14.863], [4.545, 2.595, 13.091], [9.17, 0.498, 19.691], [2.997, 7.628, 19.314], [3.598, 3.138, 19.65], [1.14, 7.631, 20.246], [3.029, 7.004, 16.333], [10.469, 5.877, 19.453]]}, "run_times": ["melt and quench of 2 cells with the learned potential PET-MAD, 64 runs (158 atoms): 2,080 to 5,128 s each on 4 vCPUs (AMD EPYC, Intel Xeon).", "r²SCAN relaxation, 128 runs (158 atoms): 125 to 677 s each on 16 vCPUs (AMD EPYC, Intel Xeon).", "HSE06 single point, 3 runs (158 atoms): 720 to 1,061 s each on 16 vCPUs (AMD EPYC)."]}